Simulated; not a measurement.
{"formula": "KCN7", "space_group": "P2_1/c", "property": "infrared spectrum", "method": {"name": "r²SCAN, from the harmonic vibrations at Γ and the Born charges", "program": "dft", "known_error": "In our tests of r²SCAN on 200 measured infrared and Raman lines of 41 crystals, half of the frequencies were within 1.6% and nine in ten within 7%, soft ones worst, but no intensity was compared with a measurement."}, "notes": ["By symmetry, the optical modes are 27Ag + 27Bg, seen in Raman spectra alone; and 26Au + 25Bu, seen in infrared spectra alone.", "Only a few kinds of bond are examined in naming a mode's motion, so it may also stretch others.", "The lines are at their harmonic, transverse frequencies. Stability away from Γ wasn't calculated. Intensities are areas, averaged over directions and for a mole of the formula as it's written. A relative one has the largest as 100, and is null where symmetry forbids the line. Brackets give the direction of the field that is absorbed. Only the main shares of the kinetic energy are given.", "The remaining notes are on the crystal's structure and ground state.", "The gap in r²SCAN is typically 20 to 30% too narrow, by our tests."], "values": {"infrared_active_lines": 51, "strongest_line_cm-1": 2253, "its_intensity_km_per_mol": 819, "total_intensity_km_per_mol": 1813, "highest_polar_longitudinal_frequency_cm-1": 2276, "lines": [{"frequency_cm-1": 39, "symmetry": "Bg", "relative_intensity": null, "raman_active": true, "kinetic_energy": "N 70%, K 24%"}, {"frequency_cm-1": 43, "symmetry": "Au (∥ b)", "relative_intensity": 0, "raman_active": false, "kinetic_energy": "N 88%"}, {"frequency_cm-1": 44, "symmetry": "Ag", "relative_intensity": null, "raman_active": true, "kinetic_energy": "N 54%, K 39%"}, {"frequency_cm-1": 60, "symmetry": "Bg", "relative_intensity": null, "raman_active": true, "kinetic_energy": "N 70%, K 26%"}, {"frequency_cm-1": 62, "symmetry": "Au (∥ b)", "relative_intensity": 0, "raman_active": false, "kinetic_energy": "N 88%"}, {"frequency_cm-1": 66, "symmetry": "Bu (⊥ b)", "relative_intensity": 0, "raman_active": false, "kinetic_energy": "N 96%", "motion": "turns CN₇ groups"}, {"frequency_cm-1": 68, "symmetry": "Bg", "relative_intensity": null, "raman_active": true, "kinetic_energy": "N 91%"}, {"frequency_cm-1": 70, "symmetry": "Ag", "relative_intensity": null, "raman_active": true, "kinetic_energy": "N 92%", "motion": "shifts CN₇ groups"}, {"frequency_cm-1": 72, "symmetry": "Au (∥ b)", "relative_intensity": 0, "raman_active": false, "kinetic_energy": "N 81%, K 15%", "motion": "turns CN₇ groups"}, {"frequency_cm-1": 75, "symmetry": "Ag", "relative_intensity": null, "raman_active": true, "kinetic_energy": "N 86%"}, {"frequency_cm-1": 79, "symmetry": "Au (∥ b)", "relative_intensity": 0, "raman_active": false, "kinetic_energy": "N 62%, K 34%"}, {"frequency_cm-1": 79, "symmetry": "Bu (⊥ b)", "relative_intensity": 0, "raman_active": false, "kinetic_energy": "N 76%, K 23%", "motion": "turns CN₇ groups"}, {"frequency_cm-1": 84, "symmetry": "Bu (⊥ b)", "relative_intensity": 0, "raman_active": false, "kinetic_energy": "N 75%, K 19%"}, {"frequency_cm-1": 86, "symmetry": "Bg", "relative_intensity": null, "raman_active": true, "kinetic_energy": "N 78%, K 17%"}, {"frequency_cm-1": 89, "symmetry": "Ag", "relative_intensity": null, "raman_active": true, "kinetic_energy": "N 83%"}, {"frequency_cm-1": 100, "symmetry": "Bu (⊥ b)", "relative_intensity": 2, "raman_active": false, "kinetic_energy": "K 61%, N 37%"}, {"frequency_cm-1": 100, "symmetry": "Au (∥ b)", "relative_intensity": 0, "raman_active": false, "kinetic_energy": "N 77%, K 23%"}, {"frequency_cm-1": 100, "symmetry": "Ag", "relative_intensity": null, "raman_active": true, "kinetic_energy": "K 52%, N 48%"}, {"frequency_cm-1": 100, "symmetry": "Bg", "relative_intensity": null, "raman_active": true, "kinetic_energy": "N 91%", "motion": "turns CN₇ groups"}, {"frequency_cm-1": 102, "symmetry": "Ag", "relative_intensity": null, "raman_active": true, "kinetic_energy": "N 69%, K 28%"}, {"frequency_cm-1": 103, "symmetry": "Bg", "relative_intensity": null, "raman_active": true, "kinetic_energy": "N 87%"}, {"frequency_cm-1": 109, "symmetry": "Ag", "relative_intensity": null, "raman_active": true, "kinetic_energy": "K 47%, N 47%"}, {"frequency_cm-1": 116, "symmetry": "Bu (⊥ b)", "relative_intensity": 4, "raman_active": false, "kinetic_energy": "K 53%, N 45%"}, {"frequency_cm-1": 118, "symmetry": "Bg", "relative_intensity": null, "raman_active": true, "kinetic_energy": "K 78%, N 20%"}, {"frequency_cm-1": 119, "symmetry": "Ag", "relative_intensity": null, "raman_active": true, "kinetic_energy": "N 51%, K 45%"}, {"frequency_cm-1": 123, "symmetry": "Au (∥ b)", "relative_intensity": 0, "raman_active": false, "kinetic_energy": "N 75%, K 17%", "motion": "shifts CN₇ groups"}, {"frequency_cm-1": 125, "symmetry": "Au (∥ b)", "relative_intensity": 4, "raman_active": false, "kinetic_energy": "N 55%, K 43%"}, {"frequency_cm-1": 126, "symmetry": "Bg", "relative_intensity": null, "raman_active": true, "kinetic_energy": "K 63%, N 34%"}, {"frequency_cm-1": 130, "symmetry": "Bu (⊥ b)", "relative_intensity": 5, "raman_active": false, "kinetic_energy": "K 51%, N 45%"}, {"frequency_cm-1": 131, "symmetry": "Au (∥ b)", "relative_intensity": 2, "raman_active": false, "kinetic_energy": "K 62%, N 34%"}, {"frequency_cm-1": 135, "symmetry": "Bu (⊥ b)", "relative_intensity": 0, "raman_active": false, "kinetic_energy": "N 74%, K 22%"}, {"frequency_cm-1": 138, "symmetry": "Bg", "relative_intensity": null, "raman_active": true, "kinetic_energy": "N 74%, K 19%"}, {"frequency_cm-1": 140, "symmetry": "Ag", "relative_intensity": null, "raman_active": true, "kinetic_energy": "N 58%, K 41%"}, {"frequency_cm-1": 149, "symmetry": "Ag", "relative_intensity": null, "raman_active": true, "kinetic_energy": "N 73%, K 26%"}, {"frequency_cm-1": 150, "symmetry": "Au (∥ b)", "relative_intensity": 1, "raman_active": false, "kinetic_energy": "K 59%, N 41%"}, {"frequency_cm-1": 151, "symmetry": "Bg", "relative_intensity": null, "raman_active": true, "kinetic_energy": "N 49%, K 48%"}, {"frequency_cm-1": 151, "symmetry": "Bu (⊥ b)", "relative_intensity": 0, "raman_active": false, "kinetic_energy": "N 83%", "motion": "bends CN₇ groups"}, {"frequency_cm-1": 168, "symmetry": "Bg", "relative_intensity": null, "raman_active": true, "kinetic_energy": "N 90%", "motion": "bends CN₇ groups"}, {"frequency_cm-1": 178, "symmetry": "Bu (⊥ b)", "relative_intensity": 0, "raman_active": false, "kinetic_energy": "N 93%", "motion": "bends CN₇ groups"}, {"frequency_cm-1": 178, "symmetry": "Ag", "relative_intensity": null, "raman_active": true, "kinetic_energy": "N 94%", "motion": "bends CN₇ groups"}, {"frequency_cm-1": 185, "symmetry": "Au (∥ b)", "relative_intensity": 0, "raman_active": false, "kinetic_energy": "N 87%", "motion": "bends CN₇ groups"}, {"frequency_cm-1": 340, "symmetry": "Bu (⊥ b)", "relative_intensity": 0, "raman_active": false, "kinetic_energy": "N 75%, C 25%", "motion": "bends CN₇ groups"}, {"frequency_cm-1": 342, "symmetry": "Ag", "relative_intensity": null, "raman_active": true, "kinetic_energy": "N 75%, C 25%", "motion": "bends CN₇ groups"}, {"frequency_cm-1": 344, "symmetry": "Bg", "relative_intensity": null, "raman_active": true, "kinetic_energy": "N 76%, C 24%", "motion": "bends CN₇ groups"}, {"frequency_cm-1": 345, "symmetry": "Au (∥ b)", "relative_intensity": 0, "raman_active": false, "kinetic_energy": "N 76%, C 24%", "motion": "bends CN₇ groups"}, {"frequency_cm-1": 430, "symmetry": "Bu (⊥ b)", "relative_intensity": 0, "raman_active": false, "kinetic_energy": "N 86%", "motion": "bends CN₇ groups"}, {"frequency_cm-1": 431, "symmetry": "Bg", "relative_intensity": null, "raman_active": true, "kinetic_energy": "N 85%", "motion": "bends CN₇ groups"}, {"frequency_cm-1": 431, "symmetry": "Au (∥ b)", "relative_intensity": 0, "raman_active": false, "kinetic_energy": "N 85%", "motion": "bends CN₇ groups"}, {"frequency_cm-1": 432, "symmetry": "Ag", "relative_intensity": null, "raman_active": true, "kinetic_energy": "N 85%", "motion": "bends CN₇ groups"}, {"frequency_cm-1": 531, "symmetry": "Bu (⊥ b)", "relative_intensity": 1, "raman_active": false, "kinetic_energy": "N 100%", "motion": "bends CN₇ groups"}, {"frequency_cm-1": 531, "symmetry": "Ag", "relative_intensity": null, "raman_active": true, "kinetic_energy": "N 100%", "motion": "bends CN₇ groups"}, {"frequency_cm-1": 531, "symmetry": "Bg", "relative_intensity": null, "raman_active": true, "kinetic_energy": "N 100%", "motion": "bends CN₇ groups"}, {"frequency_cm-1": 531, "symmetry": "Au (∥ b)", "relative_intensity": 0, "raman_active": false, "kinetic_energy": "N 100%", "motion": "bends CN₇ groups"}, {"frequency_cm-1": 553, "symmetry": "Au (∥ b)", "relative_intensity": 0, "raman_active": false, "kinetic_energy": "N 99%", "motion": "bends CN₇ groups"}, {"frequency_cm-1": 554, "symmetry": "Bu (⊥ b)", "relative_intensity": 0, "raman_active": false, "kinetic_energy": "N 99%", "motion": "bends CN₇ groups"}, {"frequency_cm-1": 555, "symmetry": "Ag", "relative_intensity": null, "raman_active": true, "kinetic_energy": "N 99%", "motion": "bends CN₇ groups"}, {"frequency_cm-1": 556, "symmetry": "Bg", "relative_intensity": null, "raman_active": true, "kinetic_energy": "N 99%", "motion": "bends CN₇ groups"}, {"frequency_cm-1": 747, "symmetry": "Bu (⊥ b)", "relative_intensity": 0, "raman_active": false, "kinetic_energy": "N 98%", "motion": "bends CN₇ groups"}, {"frequency_cm-1": 747, "symmetry": "Au (∥ b)", "relative_intensity": 0, "raman_active": false, "kinetic_energy": "N 97%", "motion": "bends CN₇ groups"}, {"frequency_cm-1": 747, "symmetry": "Ag", "relative_intensity": null, "raman_active": true, "kinetic_energy": "N 98%", "motion": "bends CN₇ groups"}, {"frequency_cm-1": 747, "symmetry": "Bg", "relative_intensity": null, "raman_active": true, "kinetic_energy": "N 96%", "motion": "bends CN₇ groups"}, {"frequency_cm-1": 752, "symmetry": "Bu (⊥ b)", "relative_intensity": 2, "raman_active": false, "kinetic_energy": "C 54%, N 46%", "motion": "bends CN₇ groups"}, {"frequency_cm-1": 753, "symmetry": "Ag", "relative_intensity": null, "raman_active": true, "kinetic_energy": "C 54%, N 45%", "motion": "bends CN₇ groups"}, {"frequency_cm-1": 754, "symmetry": "Au (∥ b)", "relative_intensity": 0, "raman_active": false, "kinetic_energy": "C 54%, N 46%", "motion": "bends CN₇ groups"}, {"frequency_cm-1": 754, "symmetry": "Bg", "relative_intensity": null, "raman_active": true, "kinetic_energy": "C 53%, N 47%", "motion": "bends CN₇ groups"}, {"frequency_cm-1": 792, "symmetry": "Ag", "relative_intensity": null, "raman_active": true, "kinetic_energy": "N 97%", "motion": "bends CN₇ groups"}, {"frequency_cm-1": 794, "symmetry": "Bg", "relative_intensity": null, "raman_active": true, "kinetic_energy": "N 97%", "motion": "bends CN₇ groups"}, {"frequency_cm-1": 794, "symmetry": "Au (∥ b)", "relative_intensity": 0, "raman_active": false, "kinetic_energy": "N 97%", "motion": "bends CN₇ groups"}, {"frequency_cm-1": 796, "symmetry": "Bu (⊥ b)", "relative_intensity": 2, "raman_active": false, "kinetic_energy": "N 97%", "motion": "bends CN₇ groups"}, {"frequency_cm-1": 1032, "symmetry": "Ag", "relative_intensity": null, "raman_active": true, "kinetic_energy": "N 93%"}, {"frequency_cm-1": 1032, "symmetry": "Au (∥ b)", "relative_intensity": 0, "raman_active": false, "kinetic_energy": "N 93%"}, {"frequency_cm-1": 1034, "symmetry": "Bg", "relative_intensity": null, "raman_active": true, "kinetic_energy": "N 93%"}, {"frequency_cm-1": 1034, "symmetry": "Bu (⊥ b)", "relative_intensity": 0, "raman_active": false, "kinetic_energy": "N 93%"}, {"frequency_cm-1": 1064, "symmetry": "Bu (⊥ b)", "relative_intensity": 0, "raman_active": false, "kinetic_energy": "N 96%"}, {"frequency_cm-1": 1064, "symmetry": "Ag", "relative_intensity": null, "raman_active": true, "kinetic_energy": "N 96%"}, {"frequency_cm-1": 1064, "symmetry": "Bg", "relative_intensity": null, "raman_active": true, "kinetic_energy": "N 96%"}, {"frequency_cm-1": 1065, "symmetry": "Au (∥ b)", "relative_intensity": 0, "raman_active": false, "kinetic_energy": "N 96%"}, {"frequency_cm-1": 1117, "symmetry": "Ag", "relative_intensity": null, "raman_active": true, "kinetic_energy": "N 98%", "motion": "stretches N–N antisymmetrically"}, {"frequency_cm-1": 1118, "symmetry": "Au (∥ b)", "relative_intensity": 0, "raman_active": false, "kinetic_energy": "N 98%", "motion": "stretches N–N antisymmetrically"}, {"frequency_cm-1": 1120, "symmetry": "Bu (⊥ b)", "relative_intensity": 0, "raman_active": false, "kinetic_energy": "N 98%", "motion": "stretches N–N antisymmetrically"}, {"frequency_cm-1": 1120, "symmetry": "Bg", "relative_intensity": null, "raman_active": true, "kinetic_energy": "N 98%", "motion": "stretches N–N antisymmetrically"}, {"frequency_cm-1": 1144, "symmetry": "Bu (⊥ b)", "relative_intensity": 0, "raman_active": false, "kinetic_energy": "N 100%"}, {"frequency_cm-1": 1144, "symmetry": "Ag", "relative_intensity": null, "raman_active": true, "kinetic_energy": "N 100%"}, {"frequency_cm-1": 1145, "symmetry": "Au (∥ b)", "relative_intensity": 3, "raman_active": false, "kinetic_energy": "N 100%"}, {"frequency_cm-1": 1145, "symmetry": "Bg", "relative_intensity": null, "raman_active": true, "kinetic_energy": "N 100%"}, {"frequency_cm-1": 1214, "symmetry": "Bu (⊥ b)", "relative_intensity": 0, "raman_active": false, "kinetic_energy": "N 98%", "motion": "stretches N–N"}, {"frequency_cm-1": 1214, "symmetry": "Ag", "relative_intensity": null, "raman_active": true, "kinetic_energy": "N 98%", "motion": "stretches N–N"}, {"frequency_cm-1": 1215, "symmetry": "Bg", "relative_intensity": null, "raman_active": true, "kinetic_energy": "N 98%", "motion": "stretches N–N"}, {"frequency_cm-1": 1215, "symmetry": "Au (∥ b)", "relative_intensity": 0, "raman_active": false, "kinetic_energy": "N 98%", "motion": "stretches N–N"}, {"frequency_cm-1": 1297, "symmetry": "Ag", "relative_intensity": null, "raman_active": true, "kinetic_energy": "N 88%", "motion": "stretches N–N"}, {"frequency_cm-1": 1298, "symmetry": "Bu (⊥ b)", "relative_intensity": 0, "raman_active": false, "kinetic_energy": "N 87%", "motion": "stretches N–N"}, {"frequency_cm-1": 1300, "symmetry": "Bg", "relative_intensity": null, "raman_active": true, "kinetic_energy": "N 87%", "motion": "stretches N–N"}, {"frequency_cm-1": 1300, "symmetry": "Au (∥ b)", "relative_intensity": 4, "raman_active": false, "kinetic_energy": "N 88%", "motion": "stretches N–N"}, {"frequency_cm-1": 1421, "symmetry": "Bu (⊥ b)", "relative_intensity": 5, "raman_active": false, "kinetic_energy": "C 63%, N 37%", "motion": "stretches C–N antisymmetrically"}, {"frequency_cm-1": 1422, "symmetry": "Au (∥ b)", "relative_intensity": 8, "raman_active": false, "kinetic_energy": "C 63%, N 37%", "motion": "stretches C–N antisymmetrically"}, {"frequency_cm-1": 1423, "symmetry": "Ag", "relative_intensity": null, "raman_active": true, "kinetic_energy": "C 63%, N 37%", "motion": "stretches C–N antisymmetrically"}, {"frequency_cm-1": 1423, "symmetry": "Bg", "relative_intensity": null, "raman_active": true, "kinetic_energy": "C 63%, N 37%", "motion": "stretches C–N antisymmetrically"}, {"frequency_cm-1": 1488, "symmetry": "Au (∥ b)", "relative_intensity": 0, "raman_active": false, "kinetic_energy": "C 64%, N 36%", "motion": "stretches C–N antisymmetrically"}, {"frequency_cm-1": 1492, "symmetry": "Bu (⊥ b)", "relative_intensity": 56, "raman_active": false, "kinetic_energy": "C 63%, N 37%", "motion": "stretches C–N antisymmetrically"}, {"frequency_cm-1": 1497, "symmetry": "Bg", "relative_intensity": null, "raman_active": true, "kinetic_energy": "C 63%, N 37%", "motion": "stretches C–N antisymmetrically"}, {"frequency_cm-1": 1498, "symmetry": "Ag", "relative_intensity": null, "raman_active": true, "kinetic_energy": "C 63%, N 37%", "motion": "stretches C–N antisymmetrically"}, {"frequency_cm-1": 2231, "symmetry": "Ag", "relative_intensity": null, "raman_active": true, "kinetic_energy": "N 100%", "motion": "stretches N–N"}, {"frequency_cm-1": 2233, "symmetry": "Au (∥ b)", "relative_intensity": 11, "raman_active": false, "kinetic_energy": "N 100%", "motion": "stretches N–N"}, {"frequency_cm-1": 2253, "symmetry": "Bu (⊥ b)", "relative_intensity": 100, "raman_active": false, "kinetic_energy": "N 100%", "motion": "stretches N–N"}, {"frequency_cm-1": 2257, "symmetry": "Bg", "relative_intensity": null, "raman_active": true, "kinetic_energy": "N 100%", "motion": "stretches N–N"}]}, "structure": {"cell": {"a": 9.837, "b": 6.322, "c": 8.561, "beta": 95.66}, "sites": [["K", "4e", 0.1701, 0.233, 0.0749], ["C", "4e", 0.2828, 0.6874, 0.2598], ["N", "4e", 0.1141, 0.7239, 0.3905], ["N", "4e", 0.1613, 0.5875, 0.8616], ["N", "4e", 0.1896, 0.5756, 0.3271], ["N", "4e", 0.2696, 0.6046, 0.7779], ["N", "4e", 0.3795, 0.584, 0.1795], ["N", "4e", 0.4603, 0.2331, 0.956], ["N", "4e", 0.4595, 0.6926, 0.112]], "relaxed_in": "r²SCAN", "starting_structure": "a measured one from the Crystallography Open Database"}, "ground_state": {"method": "r²SCAN", "program": "dft", "energy_above_hull_meV_per_atom": 384, "magnetic_order": "none"}, "notes_on_the_results": {"notes": ["The Born charges, as means over directions and each element's atoms, are 1.28 for K, 0.88 for C and −0.31 for N. A line's dipole needn't follow from the mean Born charges, since their principal values run from 0.31 to 1.84 for C and from −2.13 to 2.92 for N."]}, "run_times": {"this_property": ["r²SCAN DFPT Γ-point phonons, permittivity and Born charges with their ground state (36 atoms, 18 k-points, further k-points of its own for the field's response): 90 s on 16 vCPUs (Intel Xeon)."]}}